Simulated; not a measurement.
{"series": "The resistance of the Σ85 (13 1 0)[001] symmetric tilt boundary in cubic conductors", "what_changes": "the conductor, and with it any crystal structure and the boundary's lowest form, such as which element lies on its plane", "about": "These values are gathered from the members' own records, and the series may have further members that aren't given here. A pair of members is compared in the methods that have both. The methods disagree on it if two put it in opposite orders, each by more than any stated margin, and it's otherwise too close to tell if one is within that margin. Signs are counted likewise. A percentage is null where the mean size is within the margin. Agreement between methods doesn't show that they're right.", "quantities": [{"quantity": "the specific resistance at 300 K, in fΩ m²", "methods_and_checks": [{"for": ["Mo (bcc)"], "about": "Landauer transmission from plane-wave DFT, in r²SCAN, PBEsol and LAK (the meta-GGA of Lebeda, Aschebrock and Kümmel), across one flat, ordered boundary that r²SCAN relaxed from potentials' proposals. The resistance leaves out the perfect crystals' ballistic one. This method missed its lab check. As a share of what measured polycrystals show for each boundary crossed, which is itself uncertain by up to twofold, the median resistance of clean coincidence boundaries was about 90% in Al, 20% in Cu and 20% in Ni. Against less certain measurements it was about 50% in Au and 80% in Mo. Aluminium's coherent twin resisted 9 times as much as in its one measurement, in each of two programs. Earlier studies by this method missed too, as real boundaries in bulk metals resisted more than the calculated ones."}, {"for": ["W (bcc)"], "about": "Landauer transmission from plane-wave DFT, in r²SCAN, PBEsol, LAK (the meta-GGA of Lebeda, Aschebrock and Kümmel) and PBEsol+SOC (with spin–orbit coupling), across one flat, ordered boundary that r²SCAN relaxed from potentials' proposals. The resistance leaves out the perfect crystals' ballistic one. This method missed its lab check. As a share of what measured polycrystals show for each boundary crossed, which is itself uncertain by up to twofold, the median resistance of clean coincidence boundaries was about 90% in Al, 20% in Cu and 20% in Ni. Against less certain measurements it was about 50% in Au and 80% in Mo. Aluminium's coherent twin resisted 9 times as much as in its one measurement, in each of two programs. Earlier studies by this method missed too, as real boundaries in bulk metals resisted more than the calculated ones."}], "members": [{"member": "Mo (bcc)", "note": "In the transmission's longer slab r²SCAN leaves a force of 0.15 eV/Å on a relaxed atom.", "r²SCAN": 0.286, "PBEsol": 0.272, "LAK": 0.303}, {"member": "W (bcc)", "note": "In the transmission's longer slab r²SCAN leaves a force of 0.13 eV/Å on a relaxed atom.", "r²SCAN": 0.399, "PBEsol": 0.372, "LAK": 0.459, "PBEsol+SOC": 0.482}], "agreement": {"margin": 0.02, "all methods": {"on_each_member's_sign": {"agree": 2, "disagree": 0}, "on_each_pair's_order": {"agree": 1, "disagree": 0}}, "PBEsol against r²SCAN": {"on_each_member's_sign": {"agree": 2, "disagree": 0}, "on_each_pair's_order": {"agree": 1, "disagree": 0}, "mean_difference": -0.0205, "mean_absolute_difference_as_percent_of_the_mean_size": 6.0, "mean_absolute_difference_in_changes_between_members_as_percent_of_their_mean_size": 11.5}, "LAK against r²SCAN": {"on_each_member's_sign": {"agree": 2, "disagree": 0}, "on_each_pair's_order": {"agree": 1, "disagree": 0}, "mean_difference": 0.0385, "mean_absolute_difference_as_percent_of_the_mean_size": 11.2, "mean_absolute_difference_in_changes_between_members_as_percent_of_their_mean_size": 38.1}}}]}